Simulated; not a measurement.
{"material": "amorphous SiO₂/largely crystalline HfO₂ with an oxide layer of Ce, at 10.9×10¹⁴ cations/cm²", "family": "thinner and thicker dipole layers between amorphous silica and largely crystalline hafnia", "design": {"dopant": "Ce", "codopant": null, "share": 50, "cations": 12}, "added_cations_1e14_per_cm2": {"Ce": 10.88}, "method": "Learned potentials made this structure. NEP89 quenched the two films, and PET-MAD relaxed them, and then, with every mass set to 25 u, melted the middle of the stack at 5000 K, held it at 3200 K for 4.5 ps, cooled it to 1400 K in 9 ps and then to 100 K, and relaxed it. r²SCAN in our DFT code at 500 eV (PAW, Γ point, dipole correction) then relaxed it for up to 12 steps, towards 0.12 eV/Å. Atoms tagged 0 stayed where the potentials put them, and those tagged 2 moved as one body. The undoped stacks' and crystalline oxides' values were calculated beforehand in our DFT code, with the same PAW files. A threshold shift is the vacuum step of a blank, which is the same stack with a layer of HfO₂, less this stack's. The blank's layer has as many cations as this one. What HSE06 adds to the blank is taken from a blank with eight. No cell was tested for whether bonds still join the silica to the hafnia.", "check_against_measurements": {"summary": "At these doses this method failed its check, on La, Al and Y. With 4 cations their shifts from the blank were 0.165 V off (root mean square), where predicting no shift gives 0.166, and with 12 they were 0.37 V off, against 0.29. From the stack with no layer, which wasn't the check's zero, they were 0.05 and 0.20 V off. At both doses the three came out in the measured order, and differences between them were 0.04 and 0.31 V off, against 0.26 and 0.47 for predicting none. The measured values were interpolated or scaled from other doses. The other elements, and the gap, thickness and energy, are unchecked.", "properties": {}}, "limits": "There is no silicon channel, gate metal or fixed charge, and the layer was put at the interface by hand. The potentials have no explicit long-range electrostatics. PET-MAD's energies favour large dipoles more than r²SCAN's do, so it probably exaggerates differences between layers. The slab's free faces can set its gap. The melt's height is fixed by an assumed volume for each oxide, which the added thickness mostly repeats.", "zero_of_the_shifts": "The blank only adds HfO₂ to HfO₂, which should shift nothing, yet its vacuum step lies 0.41 ± 0.05 V from that of the stack with no layer, for an unknown cause. So the zero of these shifts is unsure by about that much, and those from the blank were mostly more negative than the measured ones.", "cells": 125, "threshold_shift_V": {"mean": -0.742, "standard_error": 0.063}, "added_thickness_angstrom": {"mean": 4.486, "standard_error": 0.024}, "slab_gap_r2SCAN_plus_HSE06_opening_eV": {"mean": 2.596, "standard_error": 0.051}, "energy_per_cation_from_crystalline_oxide_eV": {"mean": 0.563, "standard_error": 0.021}, "single_cells_shifts_V": [-0.43, -0.34, -0.78, 1.53, -0.99, -1.16, -0.75, -1.12, -0.64, -0.78, -0.45, -0.59, -0.48, -0.24, -1.69, -1.8, -0.44, -0.88, -0.94, -0.51, -1.54, -1.28, 0.72, -0.01, -1.65, -0.15, -0.66, -0.31, -0.95, -0.09, -2.27, -1.16, -1.2, -1.38, 0.4, -0.35, -0.32, -0.61, -0.76, -0.13, -0.82, -0.78, -0.85, -1.46, -0.56, 1.0, -1.66, -1.04, -0.1, -0.65, -1.02, -0.32, -0.72, -1.17, -2.1, 0.23, -0.86, -1.13, -0.18, -0.57, -0.8, -1.1, -1.24, -1.09, -0.89, -0.51, -0.3, 0.19, -0.62, -1.59, 0.06, -1.56, -1.01, -0.47, -0.67, -1.19, -1.28, 0.08, -0.16, -0.12, -0.0, -1.26, 0.23, -0.32, -0.35, -1.13, -0.5, -0.86, -1.33, 0.22, -1.13, -0.89, -1.85, -2.14, -0.17, -1.25, -1.51, -1.04, -0.22, -0.65, -1.41, -1.63, -1.22, 0.18, -0.04, -1.96, 0.99, -0.43, -0.3, -1.09, -0.87, -1.7, -1.26, -0.51, -0.92, -0.42, -0.13, 0.09, -0.53, -0.13, -0.26, -1.62, -3.48, -1.08, -0.55], "report": "Means over 125 cells, each ± its standard error. Learned potentials melted, quenched and relaxed them, and r²SCAN relaxed their middles further.\nLeft out: 2 because the gap was under 0.2 eV; 1 because an atom of the melt reached an outer face.\nThreshold shift from the blank: −0.74 ± 0.06 V. Single cells scatter by 0.70 V, with quartiles of −1.16, −0.75 and −0.31 V.\nThat is a dipole of −0.18 ± 0.02 D for each added cation, counted positive where the hafnia's side is positive.\nFrom the stack with no layer, the shift would be −0.34 ± 0.07 V. At this dose that zero came nearer the measurements, on the three elements that were compared.\nFormal ionic charges on the same atoms, with no electronic screening, would give −4.69 ± 0.42 V from the blank.\nIn 4 of the cells, HSE06 at fixed atoms moves the shift by −0.07 ± 0.02 V. That isn't included.\nNo measured shift was compared for Ce.\nCe: effective coordination number 5.2, with Ce–O bonds of 2.24 Å. Of its oxygens, 38% also bind Si and 46% Hf. Its depths have a standard deviation of 2.6 Å.\nAgainst the stack with no layer, Si–O–Si bridges change by −4.4 ± 0.2 a cell, and oxygens on just one Si by +9.0 ± 0.5. Against the blank, whose HfO₂ itself opens about two bridges, they change by −2.0 ± 0.2 and +4.1 ± 0.5.\nThickness added to the stack with no layer: +4.49 ± 0.02 Å. The melt was held 4.50 Å taller, by an assumed 41.3 Å³ for each added cation with its oxygen, so this thickness mostly repeats an input.\nGap of the whole slab: 2.60 ± 0.05 eV, against 5.09 in the blank. It is r²SCAN's mean of 1.20 eV, plus the 1.40 eV that HSE06 adds in 4 of the cells.\nIn r²SCAN the highest filled state lies 93% on O, with 47% in the two unmelted outer layers. In r²SCAN the lowest empty state lies 96% on Ce, with 0% in the two unmelted outer layers. A state's shares are as our DFT code divides it among the atoms, and another division would give other shares.\nEnergy to take in a cation from CeO₂ (space group 225, relaxed in r²SCAN in VASP): +0.56 ± 0.02 eV. It includes what the fast quench leaves in the glass.\nThe blank's layer has as many cations as this one. What HSE06 adds to the blank is taken from a blank with eight. No cell was tested for whether bonds still join the silica to the hafnia.\nr²SCAN's root mean square force on the melted atoms was 0.32 eV/Å before it relaxed them. The largest force left in a cell has a median of 0.12 eV/Å, and is at most 1.24.", "run_times": ["melt and quench of 2 cells with the learned potential PET-MAD, 64 runs (180 atoms): 2,544 to 5,465 s each on 4 vCPUs (AMD EPYC, Intel Xeon).", "r²SCAN relaxation in our DFT code, 127 runs (180 atoms): 558 to 12,392 s each on 16 vCPUs (AMD EPYC, Intel Xeon).", "HSE06 single point in our DFT code, 4 runs (180 atoms): 775 to 987 s each on 16 vCPUs (AMD EPYC, Intel Xeon)."]}